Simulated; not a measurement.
{"formula": "RhGa3", "space_group": "Cmcm", "property": "surface energy and work function", "of": {"face": "(0 0 1)", "termination": "Ga, with RhGa at 1.78 Å beneath it as cut"}, "method": {"name": "r²SCAN on a slab", "program": "dft", "known_error": "In our r²SCAN tests, work functions were 0.2 eV too low on average and up to 0.7 (37 faces of 16 crystals), and five elements' mean surface energies within 21% of measurement; compounds' are untested."}, "notes": ["The surface stress is rough: in our test on one face of a metal, it went from 0.8 to 1.9 N/m with the mesh and the thickness.", "The cut breaks 47.2 Ga–Ga (2.56 to 3.03 Å) and 13.5 Rh–Ga (2.69 Å) bonds per nm², for the two new faces together.", "The slab is bare and stoichiometric. A learned potential (PET-OMat) chose its cut and starting positions, from which r²SCAN relaxed it. A reconstruction may have been missed, and no other thickness was tried."], "values": {"surface_energy_J_per_m2": 1.29, "work_function_eV": 4.12, "tensile_surface_stress_averaged_over_directions_N_per_m": -0.2, "outer_atoms_move_out_from_slab_middle_A": {"Ga": -0.19}}, "structure": {"cell": {"a": 3.268, "b": 9.081, "c": 8.39}, "sites": [["Rh", "4c", 0, 0.2342, 0.25], ["Ga", "4c", 0, 0.9539, 0.25], ["Ga", "8f", 0, 0.3634, 0.5381]], "relaxed_in": "r²SCAN", "starting_structure": "a measured one from the Crystallography Open Database", "slab": {"atoms": 16, "thickness_A": 16.8, "surface_cell": {"a": 3.27, "b": 4.83, "gamma": 70.2}}}, "ground_state": {"method": "r²SCAN", "program": "dft", "energy_above_hull_meV_per_atom": 0, "magnetic_order": "none"}, "notes_on_the_results": {"notes": ["The remaining notes are on the crystal's structure and ground state.", "The crystal's relaxation began in space group Cmc2_1 with 8 atoms in the primitive cell, and ended within 0.03 Å of the higher symmetry of space group Cmcm."]}, "run_times": {"this_property": ["The learned potential PET-OMat, first guess at the structure, which DFT may not use (8 atoms): 9 s on 4 vCPUs (AMD EPYC).", "The learned potential PET-OMat, screening and relaxations of candidate slabs, 3 runs (at most 112 atoms): from 21 s (1 face) to 3.8 min (13 faces) on 16 vCPUs, summing to 5.0 min.", "r²SCAN relaxation in a fixed cell, 3 runs (cell with vacuum): from 40 s (16 atoms, 144 k-points, 6 steps) to 87 s (32 atoms, 32 k-points, 7 steps) on 16 vCPUs (AMD EPYC), summing to 3.3 min.", "r²SCAN single point, 6 runs: from 14 s (8 atoms, 2,312 k-points) to 82 s (32 atoms, 72 k-points, cell with vacuum) on 16 vCPUs (AMD EPYC), summing to 4.0 min.", "Together these used 3.3 vCPU-hours.", "These runs were for 3 cuts of its faces together."]}}